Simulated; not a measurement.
{"formula": "MgCo2Ga", "space_group": "P4/mmm", "property": "electric field gradients and quadrupole couplings", "method": {"name": "r²SCAN", "program": "our DFT code", "known_error": "In our tests on 74 crystals, none a known magnet or with a U, 83 quadrupole couplings lay typically 10% from the measured ones, but small ones can be far off, and in four salts with nearly degenerate d orbitals Fe's Mössbauer splittings were mostly 1.6 to 3 times too large."}, "notes": ["The gradients are for atoms at rest. Vzz is the tensor's principal value of largest size. A coupling is the size of eQVzz/h, for the isotope's tabulated quadrupole moment Q (Stone, IAEA, INDC(NDS)-0833, 2021).", "The gradients are those of the magnetic state, whose order, uneven filling of the orbitals or slight distortion can give a site a gradient or an asymmetry that the structure's symmetry forbids. Where it makes a site's atoms differ, the largest is given. An NQR line leaves out the hyperfine field of that order, which would split it.", "The remaining notes are on the crystal's structure and ground state.", "r²SCAN puts the magnetic metals Cr, Fe and Co too low in energy beside many of their compounds, so one that has been made can seem unstable, most of all where that element is among its competing phases.", "r²SCAN can give a metal moments that are too large, or that the real one lacks, and can choose the wrong order."], "caution": "Some of these results are doubtful; see the notes after them.", "values": {"sites": {"Mg": {"Vzz_1e21_V_per_m2": 0.45, "asymmetry": 0.43, "isotope": "25Mg", "quadrupole_coupling_size_MHz": 2.18, "highest_NQR_line_MHz": 0.632}, "Co": {"Vzz_1e21_V_per_m2": -1.53, "asymmetry": 0.86, "isotope": "59Co", "quadrupole_coupling_size_MHz": 15.5, "highest_NQR_line_MHz": 3.07}, "Ga": {"Vzz_1e21_V_per_m2": 1.62, "asymmetry": 0.82, "Vzz_axis": "at right angles to c", "isotope": "69Ga", "quadrupole_coupling_size_MHz": 6.69, "highest_NQR_line_MHz": 3.7}}}, "structure": {"cell": {"a": 2.985, "c": 5.874}, "sites": [["Mg", "1a", 0, 0, 0], ["Co", "2h", 0.5, 0.5, 0.2756], ["Ga", "1b", 0, 0, 0.5]], "relaxed_in": "r²SCAN", "starting_structure": "a calculated one from the Alexandria database"}, "ground_state": {"method": "r²SCAN", "program": "our DFT code", "energy_above_hull_meV_per_atom": 161, "magnetic_order": "antiferromagnetic"}, "repeats": [{"of": "a calculation of field gradients", "report": ["Electric field gradients at Ga, by VASP in r²SCAN, for the crystal at rest. Vzz is the tensor's principal value of largest size, in 10²¹ V/m², and η its asymmetry. C_Q is the size of eQVzz/h, for ⁶⁹Ga, which has spin 3/2 and Q = +171 mb. Every atom is held where it was in our DFT code's calculation of the field gradients.", "Ga: Vzz = +1.46 at right angles to c and η = 0.75, so ⁶⁹Ga has C_Q = 6.05 MHz and its NQR line at 3.30 MHz.", "Vzz at other sites: Mg +0.51, Co −1.59 (with η = 0.85, so of unsure sign).", "In our tests in r²SCAN, gradients of over 10²¹ V/m² differed between the two codes by 2.5% in the median, and by 14% or more at one site in ten.", "The number of sites follows from the structure, which the repeat holds, so it isn't checked."]}], "notes_on_the_results": {"notes": ["By Löwdin's projections, Ga's p orbital along the axis of Vzz holds 0.85 electrons, and the two across it 0.97 each on average. These counts move charge from anions to cations, so they compare only between sites with like neighbours, and to about 0.03 electron. In our tests an imbalance of under 0.2 electron followed the gradient poorly.", "At Mg and Co, a coarser mesh of k-points may change the gradient by up to a quarter, or by 0.04 × 10²¹ V/m² where it is small.", "Where the asymmetry is near 1, Vzz's sign and axis say little.", "The remaining notes are on the crystal's structure and ground state.", "Another structure of this formula, one built by analogy with a form of MgNi₂Ga, in space group Fm-3m, lies 9 meV per atom below the crystal.", "In its magnetic order, a distortion strains the crystal by up to 2.0%, which is averaged out in the structure that is given."]}, "run_times": {"this_property": ["Our DFT code, r²SCAN single point with electric field gradients, 2 runs (8 atoms, spin-polarised): 49 s (1,782 k-points) and 99 s (3,600 k-points) on 16 vCPUs (AMD EPYC).", "Our DFT code, r²SCAN single point (8 atoms, 2,048 k-points, spin-polarised): 84 s on 16 vCPUs (AMD EPYC).", "Together these used 62 vCPU-minutes."]}}